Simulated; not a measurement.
{"formula": "Ni21Ga2B6", "space_group": "Fm-3m", "property": "electron–phonon coupling and superconductivity", "method": {"name": "An attempt at harmonic phonons and their coupling to the electrons by linear response in r²SCAN, without spin–orbit coupling, and then at the isotropic Eliashberg equations, with an assumed μ* of 0.13, the conventional value (arXiv:cond-mat/9604124), which we take at the phonons' root mean square energy", "program": "dft", "known_error": "In our tests on 39 superconductors it gave 0.3 to 5.5 times the measured transition temperature, and typically 1.3 times, on 20 its λ was typically 1.5 times the value inferred from experiment, and a few metals that hardly superconduct, or don't, got transitions of up to 12 K."}, "notes": ["The DFT code relaxed the crystal again in r²SCAN, where its volume is the same. Linear response gave its harmonic phonons and their coupling to the electrons, on a mesh that stands for a supercell 15 Å wide. The electrons' smearing of 0.4 eV, with which the phonons were calculated, can hide a weak charge-density wave. For the sums over the Fermi surface, the phonons and their coupling were interpolated onto a much denser mesh.", "The remaining notes are on the crystal's structure and ground state.", "r²SCAN can give a metal moments that are too large, or that the real one lacks, and can choose the wrong order."], "caution": "Some of these results are doubtful; see the notes after them.", "values": {"electron_phonon_coupling_lambda": null, "superconducting_temperature_K": null}, "structure": {"cell": {"a": 10.372}, "sites": [["Ni", "4a", 0, 0, 0], ["Ni", "32f", 0.3823, 0.3823, 0.3823], ["Ni", "48h", 0, 0.1686, 0.1686], ["Ga", "8c", 0.25, 0.25, 0.25], ["B", "24e", 0.2739, 0, 0]], "relaxed_in": "r²SCAN", "starting_structure": "a calculated one from the Materials Project"}, "ground_state": {"method": "r²SCAN", "program": "dft", "energy_above_hull_meV_per_atom": 0, "magnetic_order": "ferromagnetic"}, "notes_on_the_results": {"notes": ["No value is given. The ground state has moments, which a run in PBEsol didn't keep, and this calculation is of the crystal without them.", "The run's numbers follow all the same. They may be far off.", "Coupling: λ = 0.18, with 0.61 states per eV per atom at r²SCAN's Fermi level. The phonons that couple have a logarithmic mean of 23.3 meV and a root mean square of 31.0 meV, so λ⟨ω²⟩ = 168 meV². That product goes inversely as the mass of the atoms that move, so it weighs light atoms most, and compares the strength of scattering only between crystals of like masses. The highest phonon is 72.6 meV.", "Phonons under 23.2 meV give half of λ. By wavevector, the 48% of the zone that couples most strongly gives half. The three lowest of the 87 branches give 7%. By the atoms that move, Ni gives 0.14, Ga gives 0.02 and B gives 0.02.", "Transition: the isotropic Eliashberg equations give none down to 0.1 K with an assumed repulsion of μ* = 0.13, or even 0.10.", "The coupling makes the electrons 1 + λ = 1.18 times as heavy, and with that their heat capacity over the temperature is γ = 48.93 mJ/(mol K²) per formula unit. The bands alone give a plasma energy of E = 3.0 eV and a Fermi speed of v = 0.23 × 10⁶ m/s, in the mean over directions. With no isotropic transition, no gap, penetration depth or coherence length is given.", "With an eighth of the points on the mesh for the Fermi surface, λ comes out 3% lower. The density of states on the mesh for the Fermi surface is 3% above the converged one, so λ is probably about as much too high. The figure that is given for the states at the Fermi level is the converged one, and not the mesh's. The phonons' own mesh wasn't refined."]}, "run_times": {"this_property": ["r²SCAN single point (29 atoms, 3×3×3 k-mesh): 4 s on 4 vCPUs (AMD EPYC).", "r²SCAN single point (29 atoms, 7×7×7 k-mesh): 14 s on 16 vCPUs (Intel Xeon).", "r²SCAN relaxation (29 atoms, 5×5×5 k-mesh, 5 steps): 11 s on 16 vCPUs (Intel Xeon).", "r²SCAN DFPT electron–phonon coupling with its ground state, Boltzmann resistivity and Eliashberg equations (29 atoms, 4×4×4 k-mesh, 2×2×2 q-mesh, 12×12×12 fine k- and q-mesh): 36 min on 60 vCPUs (Intel Xeon).", "Together these used 36 vCPU-hours."]}}